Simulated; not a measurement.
{"formula": "Yb3TlN", "space_group": "Pm-3m", "property": "magnetic ground state among collinear orders", "method": {"name": "r²SCAN", "program": "dft", "known_error": "On compounds of Ce, Yb and the actinides in our tests, it told rightly whether a magnet has a net moment or is an antiferromagnet in 29 of 41, and gave moments to 30 of 43 that have no magnetic order. Its competing phases and elements may have used any of our builds. Put on one zero, their energies agreed within 0.13 meV per atom in nine of ten, but about one magnetic run in fifty ended in another state."}, "notes": ["The moments are spins alone, and a site's is that within a sphere whose radius is about 0.4 of its atom's shortest bond.", "The values with spin–orbit coupling rest on a further run, with no atom moved and the spins started along c. All the others leave it out.", "r²SCAN binds trivalent Yb too weakly, by about 0.6 eV for each Yb atom beyond its usual error, and divalent YbCl₂ by 0.4, in our tests against measurement. It also puts Yb's filled 4f levels too high, which narrows the gap of a compound of divalent Yb or closes it."], "caution": "Some of these results are doubtful; see the notes after them.", "structure": {"cell": {"a": 4.793}, "sites": [["Yb", "3c", 0, 0.5, 0.5], ["Tl", "1a", 0, 0, 0], ["N", "1b", 0.5, 0.5, 0.5]], "relaxed_in": "r²SCAN", "starting_structure": "a calculated one from the Alexandria database"}, "values": {"magnetic_order": "ferromagnetic", "kind_of_order_is_decided_in_this_method": true, "net_moment_μB_per_formula_unit": 1.58, "magnetisation_T": 0.17, "site_moments_μB": {"Yb": 0.42, "Tl": 0.11}, "spin_polarisation_at_fermi_level_percent": -85, "with_spin_orbit": {"sizes_of_spin_moments_μB": {"Yb": {"from": 0.08, "to": 0.29}}, "net_spin_moment_μB_per_formula_unit": 0.86}, "without_it_on_the_same_k_points": {"sizes_of_spin_moments_μB": {"Yb": 0.43}, "net_spin_moment_μB_per_formula_unit": 1.71}, "list_of_orders": [{"order": "parallel spins", "energy_meV_per_magnetic_atom": 0}, {"order": "spins opposed in 1/3 of the Yb–Yb pairs at 3.39 Å and 1/3 of the bridged Yb–Yb pairs at 4.79 Å", "energy_meV_per_magnetic_atom": 5.6}, {"order": "spins opposed in 2/3 of the Yb–Yb pairs at 3.39 Å and none of the bridged Yb–Yb pairs at 4.79 Å", "energy_meV_per_magnetic_atom": 7.2}, {"order": "spins opposed in half of the Yb–Yb pairs at 3.39 Å and all of the bridged Yb–Yb pairs at 4.79 Å", "energy_meV_per_magnetic_atom": 7.7}]}, "ground_state": {"method": "r²SCAN", "program": "dft", "energy_above_hull_meV_per_atom": 0}, "notes_on_the_results": {"notes": ["By their coarse meshes of k-points, the list's energies can be several meV off.", "The polarisation is averaged over about 0.1 eV, and is negative since it favours the minority spin.", "The pairs that N bridges at over 140° are Yb–N–Yb at 4.79 Å (180°). DFT often gives a metal weak moments that the real one lacks, so this one's may not be real.", "This is the lowest state found from six collinear starts. The list's distances and energies, per Yb, are from rougher runs with fewer k-points, on the structure relaxed from parallel spins. With the full k-points, and relaxed only where that promised a gain, the best other state lies 5.2 meV per Yb higher. The list leaves out further states, from +7.8 up.", "Spin–orbit coupling takes the ground state's density of states at the Fermi level from 2.39 to 3.85 per eV per atom. So large a change may come from a sharp peak, and is then unreliable."]}}